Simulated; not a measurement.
{"formula": "Fe5Ga3Ge2", "space_group": "Cmcm", "property": "Bader charges", "method": {"name": "r²SCAN, with Bader's analysis of the density", "program": "our DFT code", "known_error": "In our tests on over 100 crystals, our DFT code's and VASP's mean charges of an element differed by 0.01 e in the median, and by about 0.3 e at most, in perchlorates, where our DFT code's match a calculation with all the electrons."}, "notes": ["Sites are numbered by element in the order of the structure's list, and are given only where an element's atoms differ by 0.05 e or more.", "A Bader charge is not an oxidation state: in a salt it's usually smaller, and in an alloy it also counts how the atoms share the space.", "Our own script averages the atoms' charges, and gives any maximum of the density on a bond between two like atoms of a non-metal or metalloid to those atoms.", "Electrons between the atoms, as in an electride, count as an atom's unless the density has a maximum there.", "The remaining notes are on the crystal's structure and ground state.", "r²SCAN puts the magnetic metals Cr, Fe and Co too low in energy beside many of their compounds, so one that has been made can seem unstable, most of all where that element is among its competing phases.", "r²SCAN can give a metal moments that are too large, or that the real one lacks, and can choose the wrong order."], "values": {"mean_charges_e": {"Fe": 0.08, "Ga": 0.05, "Ge": -0.28}, "charges_of_unlike_sites_e": {"Fe1": 0.15, "Fe2": 0.05, "Fe3": 0.08, "Ge1": -0.25, "Ge2": -0.31}, "mean_basin_volumes_Å3": {"Fe": 11.8, "Ga": 15.4, "Ge": 16.2}}, "structure": {"cell": {"a": 4.022, "b": 11.946, "c": 11.464}, "sites": [["Fe", "4c", 0, 0.3414, 0.25], ["Fe", "8f", 0, 0.1535, 0.1391], ["Fe", "8f", 0, 0.4701, 0.637], ["Ga", "4a", 0, 0, 0], ["Ga", "8f", 0, 0.3289, 0.0228], ["Ge", "4c", 0, 0.718, 0.25], ["Ge", "4c", 0, 0.9615, 0.25]], "relaxed_in": "r²SCAN", "starting_structure": "a calculated one from the Open Quantum Materials Database"}, "ground_state": {"method": "r²SCAN", "program": "our DFT code", "energy_above_hull_meV_per_atom": 45, "magnetic_order": "antiferromagnetic"}, "notes_on_the_results": {"notes": ["The remaining notes are on the crystal's structure and ground state.", "Against the structure on which the magnetic orders were first compared, the lowest one's relaxation shifts atoms by up to 0.11 Å."]}, "run_times": {"this_property": ["Our DFT code, r²SCAN single point with Bader charges (20 atoms, 324 k-points, spin-polarised): 2.5 min on 16 vCPUs (AMD EPYC)."]}}